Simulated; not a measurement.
{"formula": "CaMg3Zn3", "space_group": "P2_1/m", "property": "electric field gradients and quadrupole couplings", "method": {"name": "r²SCAN", "program": "dft", "known_error": "In our tests on 74 crystals, 83 quadrupole couplings of various elements lay typically 10% from the measured ones, and within 25% four times in five, though small ones can be far off."}, "notes": ["The gradients are for atoms at rest. Vzz is the tensor's principal value of largest size. A coupling is the size of eQVzz/h, for the isotope's tabulated quadrupole moment Q (Stone, IAEA, INDC(NDS)-0833, 2021). A site's number counts its element's sites in the structure's order."], "caution": "Some of these results are doubtful; see the notes after them.", "structure": {"cell": {"a": 7.947, "b": 4.34, "c": 8.909, "beta": 102.17}, "sites": [["Ca", "2e", 0.1135, 0.25, 0.3756], ["Mg", "2e", 0.2395, 0.25, 0.7985], ["Mg", "2e", 0.597, 0.25, 0.392], ["Mg", "2e", 0.8986, 0.25, 0.9355], ["Zn", "2e", 0.3186, 0.25, 0.1272], ["Zn", "2e", 0.6149, 0.25, 0.7054], ["Zn", "2e", 0.5864, 0.25, 0.0107]], "relaxed_in": "r²SCAN", "starting_structure": "a calculated one from the Alexandria database"}, "values": {"sites": {"Ca": {"Vzz_1e21_V_per_m2": 1.14, "asymmetry": 0.28, "isotope": "43Ca", "quadrupole_coupling_size_MHz": 1.13, "highest_NQR_line_MHz": 0.24}, "Mg1": {"Vzz_1e21_V_per_m2": -0.77, "asymmetry": 0.34, "isotope": "25Mg", "quadrupole_coupling_size_MHz": 3.71, "highest_NQR_line_MHz": 1.09}, "Mg2": {"Vzz_1e21_V_per_m2": -0.71, "asymmetry": 0.62, "isotope": "25Mg", "quadrupole_coupling_size_MHz": 3.4, "highest_NQR_line_MHz": 0.957}, "Mg3": {"Vzz_1e21_V_per_m2": 0.8, "asymmetry": 0.84, "isotope": "25Mg", "quadrupole_coupling_size_MHz": 3.85, "highest_NQR_line_MHz": 1.05}, "Zn1": {"Vzz_1e21_V_per_m2": 2.78, "asymmetry": 0.05, "Vzz_axis": "at 59° to its shortest bond (to Zn)", "isotope": "67Zn", "quadrupole_coupling_size_MHz": 8.2, "highest_NQR_line_MHz": 2.46}, "Zn2": {"Vzz_1e21_V_per_m2": 2.61, "asymmetry": 0.37, "Vzz_axis": "at 90° to its shortest bond (to Zn)", "isotope": "67Zn", "quadrupole_coupling_size_MHz": 7.7, "highest_NQR_line_MHz": 2.25}, "Zn3": {"Vzz_1e21_V_per_m2": 3.6, "asymmetry": 0.25, "Vzz_axis": "at 79° to its shortest bond (to Zn)", "isotope": "67Zn", "quadrupole_coupling_size_MHz": 10.6, "highest_NQR_line_MHz": 3.15}}}, "ground_state": {"method": "r²SCAN", "program": "dft", "energy_above_hull_meV_per_atom": 90, "magnetic_order": "none"}, "notes_on_the_results": {"notes": ["At Zn1, a coarser mesh of k-points changes the gradient by 7%.", "At Zn2, a coarser mesh of k-points changes the gradient by 7%.", "At Ca, Mg1, Mg2 and Mg3, a coarser mesh of k-points may change the gradient by up to a quarter, or by 0.04 × 10²¹ V/m² where it is small.", "Where the asymmetry is near 1, Vzz's sign and axis say little."]}, "run_times": {"this_property": ["r²SCAN single point with electric field gradients, 2 runs (14 atoms): 25 s (320 k-points) and 35 s (616 k-points) on 16 vCPUs (Intel Xeon)."]}}